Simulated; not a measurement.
{"title": "SnCl₃* → SnCl₂* + Cl*, at the two atoms of one dimer (Si–SnCl₃ and Si–Cl) on Si(001)-2×1", "sort": "decomposition of an adsorbed fragment", "process": "epitaxy on Si from the vapour, or its doping, pretreatment or contamination", "equation": "SnCl₃* → SnCl₂* + Cl*", "surface": "Si(001)-2×1: rows of dimers, eight to a cell. It is clean but for the reacting site. The site is the two atoms of one dimer (Si and Si), of which the first bears SnCl₃ and the second Cl. In the equation, * marks a group on the surface.", "series": [{"series": "decomposition of an adsorbed fragment, as the reaction changes (crystal: Si; face: (001)-2×1; cover of the other sites: none; site: the two atoms of one dimer; other atom's group: Cl)", "what_changes": "the reaction", "here": "SnCl₃* → SnCl₂* + Cl*, at the two atoms of one dimer (Si–SnCl₃ and Si–Cl)"}, {"series": "decomposition of an adsorbed fragment, as the crystal changes (reaction: SnCl₃* → SnCl₂* + Cl*; face: (001)-2×1; cover of the other sites: none; site: the two atoms of one dimer; other atom's group: Cl)", "what_changes": "the crystal", "here": "Si, at the two atoms of one dimer (Si–SnCl₃ and Si–Cl)"}, {"series": "decomposition of an adsorbed fragment, as the crystal changes (reaction: SnCl₃* → SnCl₂* + Cl*; face: (001)-2×1; cover of the other sites: none; other atom's group: Cl; strain: that of growth on Si; at the two atoms of one dimer (Si–SnCl₃ and Si–Cl))", "what_changes": "the crystal", "here": "Si"}, {"series": "decomposition of an adsorbed fragment, as the site changes (reaction: SnCl₃* → SnCl₂* + Cl*; crystal: Si; face: (001)-2×1; cover of the other sites: none; other atom's group: Cl)", "what_changes": "the site", "here": "at the two atoms of one dimer (Si–SnCl₃ and Si–Cl)"}, {"series": "decomposition of an adsorbed fragment, as the top layers change (reaction: SnCl₃* → SnCl₂* + Cl*; crystal: Si; face: (001)-2×1; cover of the other sites: none; site: the two atoms of one dimer; other atom's group: Cl)", "what_changes": "the top layers", "here": "the crystal's own, at the two atoms of one dimer (Si–SnCl₃ and Si–Cl)"}], "method": {"slab": "The slab has 7 atomic layers, and was built at the bulk's r²SCAN+rVV10 lattice constants. Its lowest two layers are held, as is the underside's ending of H. The top's reconstruction and cover were chosen, and weren't tested against others. For this record DFT relaxed all but the 64 held atoms of the slab's 149 (SnSi₁₁₂H₃₂Cl₄), in a periodic cell of 15.37 by 15.37 Å at 90° (2.36 nm²) that is 25 Å high.", "dft": "Plane-wave PAW DFT in our DFT code, with a cutoff of 510 eV (around which the plane waves fade out), the single k-point (0.25, 0.25), Gaussian smearing of 0.02 eV and a dipole correction. Structures were converged on r²SCAN+rVV10's own forces, to 0.03 eV/Å unless a doubt says otherwise, by our optimiser, in which a learned potential only chooses the next point. Each energy is then a single point with a search for lower electronic states, magnetic ones included. The values in HSE06-D3(BJ), rev-vdW-DF2 and RPBE are such single points on r²SCAN+rVV10's structures, and not those methods' own minima or saddles. RPBE has no dispersion term, so can put a state that dispersion binds, as it does a large adsorbed molecule, far too high.", "search": "Paths were searched with the potential PET-MAD (PET-MAD-S 1.6, learned from r²SCAN without spin), with D3(BJ) added. From 13 choices of reacting atoms it relaxed 112 poses with the bonds half made, tried to climb from 22 of them to saddles, and drove the bonds from 10 other starts, and found 13 paths, repeats included. The choices were of these sorts: the group's Cl moves to a surface Si atom that is two bonds from its site, and its Sn atom bonds to a surface Si atom that is bonded to its site; the group's Cl moves to a surface Si atom that is two bonds from its site, and its Sn atom bonds to a surface Si atom that is two bonds from its site; the group's Cl moves to a surface Si atom that is two bonds from its site, and its Sn atom bonds to a surface Si atom that is three or more bonds from its site; the group's Cl moves to a surface Si atom that is three or more bonds from its site, and its Sn atom bonds to a surface Si atom that is bonded to its site; the group's Cl moves to a surface Si atom that is three or more bonds from its site, and its Sn atom bonds to a surface Si atom that is two bonds from its site; the group's Cl moves to a surface Si atom that is three or more bonds from its site, and its Sn atom bonds to a surface Si atom that is three or more bonds from its site. 4 of the lowest paths were then tried in DFT. The record gives one that runs downhill from the gas if there is one, and otherwise the lowest, preferring those without side reactions. Each saddle has a negative curvature in DFT, and was followed down on both sides. A lower path, or another reaction altogether, may exist.", "zero_point_terms": "They are harmonic, from the vibrations of 13 atoms at and around the reacting bonds, with all the others held. Each is for r²SCAN+rVV10's own states, and needn't suit a method whose value is between others.", "warnings": "The optimiser's points go through the program's interface for dynamics, which can warn of a trajectory's energy whenever the search jumps to an unrelated structure. A real change of electronic state at a given structure shows against its single point, and is then listed as a doubt."}, "known_errors": ["This sort of step missed our check against measurements. Against a barrier that we estimated from the measured lifetime of SiH₃ on Si(001) and an assumed prefactor, with zero-point terms added and the lowest of our mechanisms, r²SCAN+rVV10 was 0.34 eV too low (36% of its size). On the same structures the error was 0.34 eV (37%) in HSE06-D3(BJ), 0.53 eV (56%) in rev-vdW-DF2, 0.40 eV (43%) in RPBE.", "In 94 random steps of this kind, a second search with two to four times the tries found a path more than 0.1 eV lower, or one with no barrier, in 6, where barriers averaged 1.0 eV. Six slower ones hadn't ended, and neither search can find a mechanism that wasn't among its routes.", "On our structures, mostly of non-metals, VASP's single points repeated 133 of r²SCAN+rVV10's barriers to 0.008 eV on average (1% of their mean size), and 159 reaction energies to 0.012 eV (1%). A finer k-mesh moved such values by under 0.01 eV on average (under 1%), and by 0.17 eV at most.", "Energies are electronic ones, extrapolated to no smearing, with no zero-point, thermal or entropy terms and no spin–orbit coupling. They hold for this slab and coverage, and the slab's size wasn't varied for this case."], "doubts": ["Some of these results are doubtful; see the notes after them."], "reacting_bonds": {"site_and_mechanism": "the group's Cl moves to a surface Si atom that is three or more bonds from its site, and its Sn atom bonds to a surface Si atom that is three or more bonds from its site", "bonds_to_form": ["Cl147–Si10", "Sn146–Si8"], "bonds_to_break": ["Sn146–Cl147"]}, "outcome": "One saddle was found on the path.", "values": [{"quantity": "barrier, for a later part of the step"}, {"quantity": "reverse barrier, for a part of the step"}, {"quantity": "largest rise"}, {"quantity": "reaction energy", "definition": "The energy of the path's end less that of the surface before the step. It's negative where the step releases energy. The product is the minimum in which this path ends, and may not be the lowest.", "eV": null, "withheld_because": ["The surface isn't stable as it's described. Once it was relaxed, Sn146–Cl147 parted already."]}, {"quantity": "reaction energy to the lowest product found", "definition": "The same equation's energy, to the lowest product of a separate search over sites and conformers, which a learned potential proposed and DFT relaxed. No path to that product was calculated. Its route or site, before it relaxed: the group's Cl moves to a surface Si atom that is three or more bonds from its site, and its Sn atom bonds to a surface Si atom that is two bonds from its site. In it Si7 is bonded to Si19, Si8, Si23 and Sn146; Si8 is bonded to Cl148, Si24, Si20 and Si7; Sn146 is bonded to Si7, Si11 and Si23; Cl148 is bonded to Si8.", "eV": null, "withheld_because": ["The surface isn't stable as it's described. Once it was relaxed, Sn146–Cl147 parted already."]}], "notes": ["No rate is given, since the barrier or the vibrations that were calculated don't support one.", "HSE06-D3(BJ)'s values are less sure, since the program warned of the surface before the step, the path's start, the saddle and the path's end (dispersion reference change)."], "states": {"about": "All of these are r²SCAN+rVV10's, unless a key names another method. An atom's number is its place in the cell, and a bonded neighbour is any atom within about 1.3 times the sum of the covalent radii, which at a saddle can be a mere contact. An imaginary wavenumber is from DFT's curvature along a direction that the optimiser's model gave, so its size is a lower limit. Bader's charges are left out where their basins were doubtful, and on a slab with covalent bonds between like atoms, where their signs can mislead. Löwdin's are on another scale, and are too positive by the electrons that their orbitals miss, as their mean shows. A slab's gap and edges are those of the whole thin slab at its k-points, surface states and underside included, so they aren't the material's own. Those points omit Γ, so they can overstate even the slab's gap, and serve only to compare states. The dipole is the whole cell's, and is positive where its positive end is on top.", "in_order": [{"state": "the surface before the step", "is": "a minimum", "lengths_Å": {"Cl147–Si10": 2.07, "Sn146–Si8": 6.36, "Sn146–Cl147": 3.8}, "bonded_neighbours_Å": {"Si8": "Si7 2.32, Si20 2.38, Si24 2.39", "Si10": "Cl147 2.07, Si22 2.35, Si26 2.36, Si9 2.38", "Sn146": "Cl148 2.38, Cl149 2.83, Si11 2.76", "Cl147": "Si10 2.07"}, "loewdin_charges_e": {"Si8": -0.12, "Si10": 0.38, "Sn146": 0.52, "Cl147": -0.21, "mean of all atoms": 0.04}, "gap_eV": {"r²SCAN+rVV10": 0.21, "HSE06-D3(BJ)": 0.52}, "band_edges_from_the_vacuum_eV": {"r²SCAN+rVV10": {"highest_filled": -5.43, "lowest_empty": -5.22}, "HSE06-D3(BJ)": {"highest_filled": -5.61, "lowest_empty": -5.09}}, "dipole_e_Å": -0.73}, {"state": "the path's start", "is": "a minimum", "lengths_Å": {"Cl147–Si10": 2.11, "Sn146–Si8": 4.09, "Sn146–Cl147": 3.91}, "bonded_neighbours_Å": {"Si8": "Si20 2.37, Si7 2.37, Si24 2.37", "Si10": "Cl147 2.11, Si26 2.36, Si22 2.36, Si9 2.45", "Sn146": "Cl148 2.38, Si11 2.72, Si7 2.89, Si23 3.13", "Cl147": "Si10 2.11"}, "loewdin_charges_e": {"Si8": -0.09, "Si10": 0.36, "Sn146": 0.57, "Cl147": -0.25, "mean of all atoms": 0.04}, "gap_eV": {"r²SCAN+rVV10": 0.18, "HSE06-D3(BJ)": 0.45}, "dipole_e_Å": -0.72, "other_bonds_since_the_reactants": "Si7–Sn146 and Si23–Sn146 formed, and Sn146–Cl149 parted"}, {"state": "the saddle", "is": "a saddle", "lengths_Å": {"Cl147–Si10": 2.1, "Sn146–Si8": 3.16, "Sn146–Cl147": 4.91}, "angles_deg": {"Sn146–Cl147–Si10": 116, "Cl147–Sn146–Si8": 149}, "imaginary_wavenumber_per_cm": 22, "bonded_neighbours_Å": {"Si8": "Si24 2.37, Si20 2.40, Si7 2.42, Sn146 3.16", "Si10": "Cl147 2.10, Si26 2.36, Si22 2.36, Si9 2.45", "Sn146": "Cl148 2.36, Si7 2.67, Si11 2.76, Si8 3.16", "Cl147": "Si10 2.10"}, "loewdin_charges_e": {"Si8": -0.13, "Si10": 0.37, "Sn146": 0.63, "Cl147": -0.26, "mean of all atoms": 0.04}, "gap_eV": {"r²SCAN+rVV10": 0.13, "HSE06-D3(BJ)": 0.41}, "dipole_e_Å": -0.71, "other_bonds_since_the_reactants": "Si7–Sn146 formed, and Sn146–Cl149 parted"}, {"state": "the path's end", "is": "a minimum", "lengths_Å": {"Cl147–Si10": 2.09, "Sn146–Si8": 2.87, "Sn146–Cl147": 5.29}, "bonded_neighbours_Å": {"Si8": "Si24 2.36, Si20 2.40, Si7 2.43, Sn146 2.87", "Si10": "Cl147 2.09, Si26 2.36, Si22 2.37, Si9 2.45", "Sn146": "Cl148 2.36, Si7 2.63, Si11 2.84, Si8 2.87", "Cl147": "Si10 2.09"}, "loewdin_charges_e": {"Si8": -0.08, "Si10": 0.37, "Sn146": 0.6, "Cl147": -0.25, "mean of all atoms": 0.04}, "gap_eV": {"r²SCAN+rVV10": 0.13, "HSE06-D3(BJ)": 0.41}, "dipole_e_Å": -0.77, "other_bonds_since_the_reactants": "Si7–Sn146 formed, and Sn146–Cl149 parted"}]}, "structures": {"about": "Positions in Å of the reacting groups and the atoms that hold them, with the vacuum along +z. The slab is periodic in its plane, so two bonded atoms may be printed a cell apart. The minima and saddles are r²SCAN+rVV10's.", "the path's start": "Si7 8.56 3.90 14.71; Si8 10.88 3.90 15.22; Si9 0.67 7.68 15.35; Si10 3.10 7.68 14.97; Si11 8.37 7.66 14.96; Si20 11.44 2.07 13.84; Si22 3.71 5.73 13.80; Si23 7.83 5.84 13.57; Si24 11.45 5.72 13.80; Si26 3.69 9.65 13.81; Sn146 7.52 5.73 16.68; Cl147 4.13 7.66 16.81; Cl148 9.11 5.82 18.45", "the saddle": "Si7 8.43 3.85 14.70; Si8 10.79 4.03 15.20; Si9 0.66 7.68 15.34; Si10 3.08 7.68 14.98; Si11 8.47 7.53 14.97; Si20 11.43 2.11 13.92; Si22 3.71 5.73 13.80; Si23 7.79 5.78 13.55; Si24 11.45 5.74 13.70; Si26 3.69 9.64 13.81; Sn146 8.49 5.48 16.81; Cl147 4.10 7.67 16.81; Cl148 9.01 5.53 19.11", "the path's end": "Si7 8.31 3.84 14.75; Si8 10.71 4.05 15.11; Si9 0.65 7.68 15.34; Si10 3.08 7.68 14.98; Si11 8.50 7.50 14.99; Si20 11.44 2.09 13.93; Si22 3.70 5.73 13.80; Si23 7.77 5.76 13.58; Si24 11.46 5.76 13.67; Si26 3.69 9.64 13.81; Sn146 8.82 5.36 16.83; Cl147 4.07 7.68 16.82; Cl148 8.95 5.15 19.17"}, "notes_on_the_results": {"doubts": ["As relaxed, the path's start differs from the surface as it was built and described: it has gained 2 Si–Cl bonds and 1 Si–Sn bond and has lost 2 Sn–Cl bonds.", "As relaxed, the surface differs from the surface as it was built and described: it has gained 2 Si–Cl bonds and has lost 1 Sn–Cl bond.", "At the path's start Sn146–Cl147 parted already. No saddle was located for that, and one may lie higher.", "The program warned of the lowest product in HSE06-D3(BJ) (dispersion reference change)."]}, "run_times": ["relaxations with the learned potential PET-MAD and D3(BJ) (149 atoms): 96 s on 8 vCPUs (Intel Xeon).", "r²SCAN+rVV10 relaxation in our DFT code, with the learned potential PET-MAD choosing the steps, 8 runs (149 atoms): 81 to 759 s each on 16 vCPUs (AMD EPYC, Intel Xeon).", "r²SCAN+rVV10 single point in our DFT code, with a search for lower electronic states, 14 runs (149 atoms): 200 to 730 s each on 16 vCPUs (AMD EPYC, AMD EPYC 9755, Intel Xeon).", "search for the step's paths with the learned potential PET-MAD and D3(BJ) (149 atoms): 3,925 s on 16 vCPUs (AMD EPYC).", "r²SCAN+rVV10 search for saddles and their ends in our DFT code, with the learned potential PET-MAD choosing the steps, 2 runs (149 atoms): 1,545 to 2,724 s each on 16 vCPUs (Intel Xeon).", "rev-vdW-DF2 single point in our DFT code, with a search for lower electronic states, 2 runs (149 atoms): 76 to 108 s each on 16 vCPUs (AMD EPYC).", "RPBE single point in our DFT code, with a search for lower electronic states, 2 runs (149 atoms): 73 to 121 s each on 16 vCPUs (AMD EPYC, Intel Xeon).", "HSE06-D3(BJ) single point in our DFT code, with a search for lower electronic states (149 atoms): 2,164 s on 16 vCPUs (Intel Xeon).", "rev-vdW-DF2 single points on 3 structures in our DFT code, with a search for lower electronic states, 2 runs (149 atoms): 534 to 791 s each on 16 vCPUs (Intel Xeon).", "RPBE single points on 3 structures in our DFT code, with a search for lower electronic states, 2 runs (149 atoms): 349 to 407 s each on 16 vCPUs (Intel Xeon).", "HSE06-D3(BJ) single points on 3 structures in our DFT code, with a search for lower electronic states (149 atoms): 2,698 s on 16 vCPUs (Intel Xeon).", "r²SCAN+rVV10 force constants by finite differences in our DFT code, 7 runs (149 atoms): 1,267 to 1,953 s each on 16 vCPUs (Intel Xeon).", "HSE06-D3(BJ) single points on 3 structures in our DFT code, with a search for lower electronic states (149 atoms): 71 s on one H100.", "search for the lowest product with the learned potential PET-MAD and D3(BJ) (149 atoms): 544 s on 16 vCPUs (AMD EPYC).", "HSE06-D3(BJ) single point in our DFT code, with a search for lower electronic states (149 atoms): 36 s on one H100."]}